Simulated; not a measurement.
{"material": "amorphous SiO₂/largely crystalline HfO₂ with an oxide layer of 50% Hg and 50% Yb", "family": "dipole layers between amorphous silica and largely crystalline hafnia", "design": {"dopant": "Yb", "codopant": "Hg", "share": 50}, "added_cations_1e14_per_cm2": {"Hg": 3.63, "Yb": 3.63}, "method": "Learned potentials made this structure. NEP89 quenched the two films, and PET-MAD relaxed them, and then, with every mass set to 25 u, melted the middle of the stack at 5000 K, held it at 3200 K for 4.5 ps, cooled it to 1400 K in 9 ps and then to 100 K, and relaxed it. r²SCAN in VASP at 420 eV (PAW, Γ point, dipole correction) then relaxed it for up to 12 steps, towards 0.12 eV/Å. Atoms tagged 0 stayed where the potentials put them, and those tagged 2 moved as one body. A threshold shift is the vacuum step of a blank, which is the same stack with a layer of HfO₂, less this stack's. The learned potential is poor for open 4f shells, so it melted Lu in place of Yb, and only the DFT relaxation tells the two apart. There Yb is trivalent, with its 4f electrons held in the core, so their levels are left out of the gap. Our DFT code has no PAW file of Eu, Gd or Yb with 4f in the core, so VASP calculated these cells. The undoped ones are our DFT code's.", "check_against_measurements": "This method missed its check: for six elements, differences between mean shifts were 0.32 V off, where 0.25 was allowed and predicting no change gives 0.44. That supports a large change's direction, and not its size. The other quantities are unchecked. No measured shift was compared for Hg. No measured shift was compared for Yb.", "limits": "There is no silicon channel, gate metal or fixed charge, and the layer was put at the interface by hand. The potentials have no explicit long-range electrostatics. PET-MAD's energies favour large dipoles more than r²SCAN's do, so it probably exaggerates differences between layers. The slab's free faces can set its gap. The melt's height is fixed by an assumed volume for each oxide, which the added thickness mostly repeats.", "note": "This is one small glass. Its step scatters from glass to glass by 0.6 to 1.2 V, depending on the layer, so only the mean of many is a prediction. A state's shares are of its weight inside VASP's PAW spheres, and another division would give other shares.", "zero_of_the_shifts": "The blank only adds HfO₂ to HfO₂, which should shift nothing, yet its vacuum step lies 0.26 ± 0.05 V from that of the stack with no layer, for an unknown cause. So the zero of these shifts is unsure by about that much, and those from the blank were mostly more negative than the measured ones.", "r2SCAN": {"vacuum_step_hafnia_less_silica_eV": 0.017, "slab_gap_eV": 2.743, "highest_filled_state_shares": {"Si": 0.0, "O": 0.7, "Hf": 0.02, "Hg": 0.25, "Yb": 0.03}, "lowest_empty_state_shares": {"Si": 0.35, "O": 0.56, "Hf": 0.01, "Hg": 0.08, "Yb": 0.0}, "threshold_shift_V": -1.421, "largest_force_left_eV_per_angstrom": 0.256, "dopants": {"Hg": {"effective_coordination_number": 1.88, "oxygen_bond_angstrom": 2.156, "share_of_its_oxygens_on_Si": 0.5, "share_of_its_oxygens_on_Hf": 0.38}, "Yb": {"effective_coordination_number": 5.55, "oxygen_bond_angstrom": 2.224, "share_of_its_oxygens_on_Si": 0.24, "share_of_its_oxygens_on_Hf": 0.71}}, "Si_O_Si_bridges": 44, "oxygens_on_one_Si": 7, "O_O_bonds": 1}, "structure_from_the_learned_potentials": {"cell_angstrom": [10.5, 10.5, 29.0], "elements": "Si O Si O O Si Si O Si O O O O Si O Si O O O O Si O Si O O Si Si Si O O O O Si O O Si O O O Si O O O Si O Si O O O O O O O Si Si O O O O O O O Si Si Si O Si O O Si O O O Hf O O O Hf Hf O Hf O O O O O O O O O O Hf O O O Hf O O O Hf O O O O O Hf O O O Hf O Hf O Hf Hf O Hf O O O O O Hf Hf O Hf Hf O O O Hf O Hf Hf O O Hf O O O Hf O Hf Hf Hg O Yb Yb Hg Yb O O O O O O O Hg O Yb O Hg", "tags": "000011000110111111111010000111101010110101001101010011001110000000001100122111212212122122211111112122112221221221221211122211112212211221222111111111111111111111", "positions_angstrom": [[4.75, 7.036, 8.587], [2.42, 5.132, 5.841], [0.911, 1.338, 6.106], [9.968, 1.146, 5.337], [6.689, 0.313, 12.474], [7.304, 5.622, 9.256], [4.015, 5.354, 6.219], [6.361, 6.863, 8.797], [9.177, 10.267, 5.77], [0.184, 8.812, 9.784], [2.021, 0.404, 10.09], [8.077, 5.046, 7.94], [6.442, 2.909, 11.996], [3.625, 0.441, 10.304], [6.278, 4.533, 9.921], [9.619, 7.854, 14.032], [2.072, 4.502, 10.659], [5.331, 0.478, 15.187], [4.314, 0.789, 8.892], [0.727, 7.532, 13.832], [1.718, 4.871, 9.206], [4.184, 5.686, 7.828], [3.246, 8.11, 10.545], [8.884, 2.545, 8.052], [4.571, 6.675, 5.431], [6.017, 2.934, 6.194], [1.333, 4.062, 6.435], [6.062, 1.35, 11.498], [0.492, 10.267, 12.066], [8.38, 5.983, 10.429], [4.055, 9.449, 10.821], [9.097, 10.41, 7.41], [2.202, 7.361, 13.206], [2.568, 8.235, 5.45], [2.532, 5.751, 13.141], [8.727, 3.839, 7.079], [2.49, 8.152, 9.107], [6.683, 1.218, 9.948], [7.56, 3.459, 5.989], [8.339, 5.826, 12.077], [10.188, 4.301, 6.442], [4.414, 1.397, 11.362], [1.618, 2.688, 5.6], [0.97, 7.788, 8.803], [0.81, 6.148, 8.971], [0.54, 10.292, 10.486], [4.386, 8.223, 7.527], [5.433, 3.705, 14.784], [6.209, 0.022, 7.446], [9.892, 0.782, 9.841], [0.701, 8.116, 7.268], [10.209, 9.089, 5.25], [2.138, 7.727, 11.612], [2.775, 4.401, 12.257], [6.171, 10.5, 5.816], [0.667, 1.459, 7.706], [9.064, 4.59, 12.773], [4.312, 4.451, 11.758], [4.29, 6.938, 10.148], [5.818, 1.536, 5.355], [7.659, 10.104, 5.24], [1.819, 3.884, 7.956], [4.148, 8.184, 5.904], [5.887, 1.155, 8.556], [1.2, 8.951, 5.964], [4.926, 4.071, 5.802], [9.696, 1.158, 8.296], [5.078, 9.391, 5.315], [3.346, 8.263, 13.869], [5.863, 4.359, 11.475], [1.77, 10.483, 5.976], [5.759, 2.565, 7.765], [4.299, 7.444, 19.275], [4.267, 2.491, 23.336], [0.267, 9.495, 21.747], [6.751, 4.222, 20.061], [1.475, 4.21, 20.132], [0.021, 9.325, 19.582], [6.933, 7.741, 22.233], [9.365, 7.371, 19.794], [4.27, 5.99, 23.334], [3.124, 0.742, 23.757], [9.646, 4.471, 19.148], [5.566, 7.74, 23.705], [4.23, 4.264, 16.981], [0.269, 5.993, 21.747], [5.517, 9.494, 21.749], [6.358, 0.779, 20.006], [0.314, 4.241, 23.702], [8.043, 2.491, 21.944], [8.045, 5.991, 21.942], [2.759, 4.023, 18.417], [6.666, 7.734, 20.188], [6.463, 8.374, 15.287], [6.152, 2.208, 17.652], [5.7, 6.033, 19.621], [8.137, 10.338, 16.451], [1.023, 0.719, 19.969], [8.373, 4.241, 23.755], [0.422, 6.012, 19.588], [5.514, 2.492, 21.748], [3.125, 7.742, 23.756], [1.069, 9.572, 17.923], [9.271, 7.145, 15.481], [0.264, 2.49, 21.744], [9.519, 2.49, 23.332], [3.123, 4.242, 23.76], [9.209, 9.366, 14.095], [5.565, 4.24, 23.705], [9.522, 9.49, 23.335], [4.174, 7.084, 16.242], [9.518, 5.99, 23.332], [0.317, 0.742, 23.704], [4.516, 8.934, 15.362], [1.682, 4.241, 22.231], [2.795, 9.492, 21.945], [7.585, 0.631, 18.145], [5.518, 5.991, 21.748], [8.72, 9.704, 18.956], [9.729, 7.319, 18.346], [1.826, 5.854, 18.07], [8.376, 0.743, 23.759], [4.269, 9.492, 23.334], [6.932, 0.741, 22.234], [1.464, 7.784, 20.041], [2.413, 0.641, 17.975], [4.864, 2.234, 16.021], [2.222, 3.121, 12.963], [2.792, 2.492, 21.946], [2.796, 5.99, 21.945], [5.45, 5.528, 16.12], [5.565, 0.743, 23.706], [1.682, 0.741, 22.23], [5.282, 9.26, 19.652], [7.469, 4.789, 15.794], [8.044, 9.492, 21.951], [1.684, 7.741, 22.231], [3.491, 9.959, 19.198], [8.375, 7.738, 23.759], [0.316, 7.743, 23.703], [6.931, 4.241, 22.231], [6.198, 9.458, 17.946], [5.464, 2.668, 19.61], [0.042, 2.573, 19.604], [1.568, 3.323, 15.15], [2.939, 1.826, 16.196], [2.708, 7.96, 18.004], [7.361, 10.33, 14.45], [10.484, 5.336, 15.462], [7.544, 3.646, 13.972], [8.904, 1.962, 18.785], [3.28, 9.67, 16.688], [6.707, 5.437, 12.386], [6.453, 6.238, 17.725], [3.681, 2.127, 18.86], [8.782, 7.198, 12.769], [8.464, 1.848, 14.332], [8.419, 4.497, 17.56], [1.275, 2.573, 18.049], [7.85, 8.258, 17.043], [4.267, 4.488, 19.659], [9.904, 1.051, 13.154]]}, "structure_after_r2SCAN": {"cell_angstrom": [10.5, 10.5, 29.0], "elements": "Si O Si O O Si Si O Si O O O O Si O Si O O O O Si O Si O O Si Si Si O O O O Si O O Si O O O Si O O O Si O Si O O O O O O O Si Si O O O O O O O Si Si Si O Si O O Si O O O Hf O O O Hf Hf O Hf O O O O O O O O O O Hf O O O Hf O O O Hf O O O O O Hf O O O Hf O Hf O Hf Hf O Hf O O O O O Hf Hf O Hf Hf O O O Hf O Hf Hf O O Hf O O O Hf O Hf Hf Hg O Yb Yb Hg Yb O O O O O O O Hg O Yb O Hg", "tags": "000011000110111111111010000111101010110101001101010011001110000000001100122111212212122122211111112122112221221221221211122211112212211221222111111111111111111111", "positions_angstrom": [[4.75, 7.036, 8.587], [2.42, 5.132, 5.841], [0.911, 1.338, 6.106], [9.968, 1.146, 5.337], [6.629, 0.395, 12.545], [7.266, 5.582, 9.259], [4.015, 5.354, 6.219], [6.361, 6.863, 8.797], [9.177, 10.267, 5.77], [0.16, 8.801, 9.77], [1.983, 0.367, 10.059], [8.077, 5.046, 7.94], [6.308, 2.911, 11.946], [3.584, 0.409, 10.277], [6.164, 4.533, 9.883], [9.63, 7.633, 14.032], [1.942, 4.391, 10.681], [5.164, -0.003, 15.286], [4.306, 0.768, 8.877], [0.765, 7.529, 13.906], [1.621, 4.818, 9.241], [4.184, 5.686, 7.828], [3.232, 8.069, 10.581], [8.884, 2.545, 8.052], [4.571, 6.675, 5.431], [6.017, 2.934, 6.194], [1.333, 4.062, 6.435], [5.983, 1.347, 11.492], [0.478, 10.223, 12.065], [8.349, 5.813, 10.446], [4.021, 9.429, 10.818], [9.097, 10.41, 7.41], [2.187, 7.221, 13.23], [2.568, 8.235, 5.45], [2.339, 5.593, 13.137], [8.727, 3.839, 7.079], [2.485, 8.136, 9.13], [6.652, 1.188, 9.963], [7.56, 3.459, 5.989], [8.292, 5.546, 12.089], [10.188, 4.301, 6.442], [4.347, 1.374, 11.337], [1.618, 2.688, 5.6], [0.97, 7.788, 8.803], [0.806, 6.148, 8.973], [0.505, 10.274, 10.489], [4.386, 8.223, 7.527], [5.306, 3.081, 14.872], [6.209, 0.022, 7.446], [9.868, 0.773, 9.837], [0.701, 8.116, 7.268], [10.209, 9.089, 5.25], [2.137, 7.638, 11.638], [2.67, 4.264, 12.262], [6.171, 10.5, 5.816], [0.667, 1.459, 7.706], [8.833, 4.171, 12.693], [4.205, 4.46, 11.752], [4.296, 6.931, 10.146], [5.818, 1.536, 5.355], [7.659, 10.104, 5.24], [1.819, 3.884, 7.956], [4.148, 8.184, 5.904], [5.887, 1.155, 8.556], [1.2, 8.951, 5.964], [4.926, 4.071, 5.802], [9.696, 1.158, 8.296], [5.078, 9.391, 5.315], [3.435, 7.987, 13.862], [5.755, 4.38, 11.449], [1.77, 10.483, 5.976], [5.759, 2.565, 7.765], [3.956, 6.846, 19.163], [3.849, 1.868, 23.256], [-0.151, 8.872, 21.668], [6.368, 3.606, 20.034], [1.123, 3.593, 20.055], [-0.329, 8.705, 19.518], [6.515, 7.118, 22.153], [9.021, 6.732, 19.71], [3.852, 5.367, 23.255], [2.706, 0.119, 23.678], [9.385, 3.845, 18.93], [5.148, 7.117, 23.626], [3.81, 3.71, 16.84], [-0.149, 5.37, 21.668], [5.099, 8.871, 21.67], [6.002, 0.143, 19.923], [-0.104, 3.618, 23.623], [7.625, 1.868, 21.864], [7.627, 5.369, 21.863], [2.417, 3.417, 18.313], [6.279, 7.109, 20.116], [6.413, 8.018, 15.174], [5.954, 1.706, 17.641], [5.301, 5.412, 19.583], [7.955, 9.886, 16.431], [0.672, 0.098, 19.931], [7.955, 3.619, 23.676], [0.083, 5.384, 19.51], [5.096, 1.87, 21.669], [2.707, 7.119, 23.677], [0.74, 8.975, 17.871], [9.28, 6.904, 15.463], [-0.154, 1.867, 21.665], [9.101, 1.867, 23.252], [2.705, 3.619, 23.68], [9.031, 9.09, 13.955], [5.147, 3.618, 23.625], [9.103, 8.868, 23.256], [4.04, 6.555, 16.154], [9.1, 5.367, 23.253], [-0.101, 0.12, 23.625], [4.478, 8.472, 15.504], [1.264, 3.619, 22.152], [2.377, 8.87, 21.866], [7.27, 0.071, 18.117], [5.099, 5.368, 21.668], [8.369, 9.054, 18.842], [9.455, 6.736, 18.271], [1.525, 5.258, 18.016], [7.957, 0.12, 23.68], [3.851, 8.869, 23.254], [6.514, 0.119, 22.154], [1.1, 7.175, 19.962], [2.107, 0.024, 17.851], [4.544, 1.705, 16.096], [2.206, 2.934, 12.925], [2.374, 1.87, 21.867], [2.378, 5.368, 21.866], [5.173, 4.94, 16.072], [5.147, 0.12, 23.627], [1.264, 0.118, 22.151], [4.963, 8.649, 19.541], [7.244, 4.636, 15.56], [7.626, 8.869, 21.872], [1.266, 7.119, 22.152], [3.177, 9.374, 19.139], [7.957, 7.116, 23.679], [-0.102, 7.12, 23.624], [6.513, 3.619, 22.152], [5.855, 8.85, 17.778], [5.139, 2.066, 19.545], [-0.265, 1.949, 19.536], [1.399, 2.844, 15.102], [2.604, 1.222, 16.008], [2.354, 7.387, 17.938], [7.192, 10.007, 14.449], [10.36, 4.949, 15.336], [7.354, 3.223, 13.965], [8.575, 1.317, 18.846], [2.989, 9.094, 16.65], [6.621, 5.42, 12.362], [6.084, 5.434, 17.743], [3.485, 1.519, 18.507], [8.985, 6.808, 12.769], [8.384, 1.538, 14.533], [8.164, 4.075, 17.332], [0.987, 1.924, 17.991], [7.73, 7.807, 16.923], [3.9, 3.824, 19.567], [9.803, 0.818, 13.276]]}, "run_times": ["melt and quench of 2 cells with the learned potential PET-MAD, 64 runs (162 atoms): 2,066 to 5,110 s each on 4 vCPUs (AMD EPYC, Intel Xeon).", "r²SCAN relaxation in VASP, 114 runs (162 atoms): 1,235 to 19,064 s each on 16 vCPUs (AMD EPYC, Intel Xeon).", "HSE06 single point in VASP, 3 runs (162 atoms): 1,603 to 1,974 s each on 16 vCPUs (AMD EPYC)."]}